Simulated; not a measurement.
{"step": "SiHOC(CF3)(CHC(CF3)(O))* → SiOC(CF3)(CHC(CF3)(O))* + H*", "face": "Rh(100)", "about": "Part of a network of reactions for the thermal atomic layer deposition of Rh on itself. The slab was cut from the crystal at rev-vdW-DF2's lattice (a = 3.811 Å), and is 7.6 Å thick, with its lowest 60% of atoms held. In rev-vdW-DF2 its surface energy is 14% above that of the lowest face that was tried, (111). In rev-vdW-DF2's tests of this slab with Cl, CO and an adatom, a finer k-mesh than the energies' moved an energy of adsorption by up to 0.01 eV (0.6%), a wider cell (where the site was the same) by 0.007 eV (0.4%), and more held layers by 0.02 eV (1.1%), where the percentages are of those energies' mean size.", "method": "Plane-wave PAW DFT in our DFT code. rev-vdW-DF2 made the structures and vibrations, from starts that learned potentials proposed, and r²SCAN+rVV10, optB88-vdW and RPBE are single points on those structures. optB88-vdW is close kin to rev-vdW-DF2, so their agreement shows little, and RPBE has no dispersion, so it binds large fragments too weakly. A star marks what is adsorbed. Each fragment is alone in its cell on a clean face, where a film that grows is crowded and rough. Energies are electronic, with no zero-point energy unless they say so. The slab is Rh125, with its lowest 75 atoms held, in a cell of 1.82 nm² by 25 Å, with a dipole correction. Its k-mesh is 2×2 shifted for structures and 3×3 shifted for energies, which are extrapolated from a Gaussian smearing of 0.2 eV. Each energy had a search for lower electronic states. rev-vdW-DF2's also tested for a magnet, and the other methods have spin only where it found one. Wavenumbers are with the slab held still, so by the reduced mass the stretch of a bond to one of its atoms is too low, by up to about half where that atom is much the lighter. Reactants and products are each at their lowest found, and apart, from runs that aren't among those timed here. Atoms count as bonded within 1.22 times the sum of their covalent radii plus 0.1 Å, and hollows of different stacking aren't told apart.", "search": "The learned potential PET-MAD began 18 scans and 40 guesses with the bonds half made, and refined the lowest, which it also tried at 24 other places. Another learned potential climbed from 32 copies of the lowest tops. DFT tried 1 of the lowest paths, and a lower one may exist. Moves between sites and conformers are taken to be faster than the step. One calculator jumped between all these structures, which is the likely cause of any warning on its trajectory's energy.", "known_errors": ["Against 15 barriers of small molecules on Ru, Rh, Ir and NiAl, derived from measurements (three are those of functionals that match molecular beams, one of them RPBE), the mean absolute error was 0.41 eV (46% of the mean size) in rev-vdW-DF2, 0.50 (55%) in r²SCAN+rVV10, 0.35 (39%) in optB88-vdW and 0.16 (18%) in RPBE. On average rev-vdW-DF2 put the 7 from the gas 0.56 eV (77%) too low, the 5 splittings on the surface 0.29 eV (31%) too low and the 3 recombinations 0.28 eV (22%) too high. In rev-vdW-DF2, 29 differences between them of over 0.2 eV (0.87 on average) were 58% off, and 86% had the right sign. So rev-vdW-DF2 missed our pass mark (0.2 eV and 25%, with differences under 50% off and 85% right in sign). RPBE met it. Trends between faces are barely tested. No measured case had a halogen, a precursor or a large ligand, or was on Mo or a silicide.", "A random 162 steps were searched again on PET-MAD alone, about three times as hard and from another seed. In rev-vdW-DF2 its top was over 0.1 eV lower (about 14% of a typical barrier) in 24, and that much higher in 11. Only 10 of the lower ones were converged saddles that lead to the products, and those were at most 0.5 eV lower.", "As a test of the program alone, VASP made r²SCAN+rVV10 single points on the same structures for 1099 steps of smaller fragments without spin. Its barriers differed from our DFT code's by a mean 0.004 eV (0.6% of their mean size), and by at most 0.03."], "outcome": "The top is a saddle that was converged on DFT's forces, with a negative curvature along its mode. DFT relaxations from its two sides gave the structures before and after it. Those could stop at 0.05 eV/Å, so either may be a shelf and no true minimum.", "top_above_the_reactants_eV": {"rev-vdW-DF2": 0.52, "r²SCAN+rVV10": 0.63, "optB88-vdW": 0.47, "RPBE": 0.43, "range": "0.20 eV, 39% of their mean size (0.16 eV without RPBE)"}, "reaction_energy_eV": {"rev-vdW-DF2": -0.31, "r²SCAN+rVV10": -0.3, "optB88-vdW": -0.32, "RPBE": -0.58, "range": "0.28 eV, 74% of their mean size (0.02 eV without RPBE)", "signs": "agree"}, "rates": {"about": "By transition-state theory, at kT/h over the highest in free energy of the top and the two sides, with no tunnelling, diffusion or count of equivalent paths. Where two fragments meet, a constant is per site, and is to be multiplied by both coverages. The adsorbate's atoms vibrate harmonically on a rigid slab, with imaginary modes and those under 50 cm⁻¹ raised to that, which understates the entropy of what is loosely bound.", "°C": [200, 300, 400], "forward": {"rev-vdW-DF2_zero_point_change_to_the_top_eV": -0.06, "rev-vdW-DF2_prefactor_over_the_top_at_300_°C_per_s": "9.2e+12", "log10_rate_constant_per_s": {"rev-vdW-DF2": [7.9, 8.9, 9.5], "r²SCAN+rVV10": [6.8, 7.9, 8.7], "optB88-vdW": [8.5, 9.3, 9.9], "RPBE": [8.9, 9.7, 10.2], "range": [2.1, 1.8, 1.5], "range_without_RPBE": [1.7, 1.4, 1.2]}}, "backward": {"rev-vdW-DF2_zero_point_change_to_the_top_eV": -0.04, "rev-vdW-DF2_prefactor_over_the_top_at_300_°C_per_s": "8.6e+12", "log10_rate_constant_per_s": {"rev-vdW-DF2": [4.5, 6.0, 7.1], "r²SCAN+rVV10": [3.4, 5.1, 6.3], "optB88-vdW": [4.9, 6.3, 7.3], "RPBE": [2.6, 4.4, 5.7], "range": [2.3, 1.9, 1.6], "range_without_RPBE": [1.5, 1.2, 1.0]}}}, "in_rev-vdW-DF2": {"apart": {"SiHOC(CF3)(CHC(CF3)(O))*": "O to 2 Rh; C to 1 Rh (×3); Si to 4 Rh", "H*": "H to 2 Rh", "SiOC(CF3)(CHC(CF3)(O))*": "O to 2 Rh; C to 1 Rh; Si to 4 Rh"}, "along_the_path": {"before": {"eV_against_the_top_on_the_structures_mesh": -0.42, "parting_Si7–H8_Å": 1.49, "bonded": "O to 1 Rh; C to 1 Rh (×2); C to 2 Rh; Si to 2 Rh"}, "top": {"eV_against_the_top_on_the_structures_mesh": 0.0, "parting_Si7–H8_Å": 1.58, "bonded": "O to 1 Rh; C to 1 Rh (×3); Si to 3 Rh"}, "after": {"eV_against_the_top_on_the_structures_mesh": -0.81, "parting_Si7–H8_Å": 3.2, "bonded": "O to 1 Rh (×2); C to 1 Rh (×2); C to 2 Rh; Si to 4 Rh; H to 2 Rh"}}, "at_the_top": {"bonds_to_the_slab_Å": {"O1–Rh(s)": [2.0], "C2–Rh(s)": [2.16], "C3–Rh(s)": [2.2], "C5–Rh(s)": [2.2], "Si7–Rh(s)": [2.26, 2.33, 2.78]}, "own_bonds_Å": {"O1–C2": 1.34, "C2–C3": 1.48, "C3–C5": 1.45, "C5–O6": 1.4, "O6–Si7": 1.7, "Si7–H8": 1.58, "C5–C9": 1.53, "C9–F10": 1.36, "C9–F11": 1.35, "C9–F12": 1.36, "C2–C13": 1.54, "C13–F14": 1.36, "C13–F15": 1.36, "C13–F16": 1.35}, "bader_charge_e": -0.15, "bader_charges_e": {"O1": -0.96, "C2": 0.59, "C3": -0.09, "C5": 0.48, "O6": -1.27, "Si7": 1.86, "C9": 1.74, "F10": -0.64, "F11": -0.61, "F12": -0.64, "C13": 1.74, "F14": -0.64, "F15": -0.64, "F16": -0.61}, "work_function_eV": {"clean": 5.37, "with_it": 5.6}, "d_band_centre_of_the_bonded_atoms_when_clean_eV": -1.69, "largest_move_of_a_slab_atom_Å": 0.28, "wavenumbers_cm-1": "359i 44 51 59 60 65 76 96 127 177 187 207 228 243 272 296 301 345 377 393 424 461 481 508 530 547 577 600 615 667 683 724 770 812 883 957 985 1060 1068 1080 1091 1156 1189 1196 1238 1383 1663 3058", "structure_Å": "O1 0.00 0.00 1.96; C2 0.08 1.33 2.05; C3 1.39 2.00 2.16; H4 1.32 3.03 2.52; C5 2.69 1.39 2.34; O6 2.84 0.05 2.69; Si7 3.53 -1.12 1.65; H8 3.00 -2.55 2.06; C9 3.68 2.20 3.17; F10 3.58 3.54 2.97; F11 3.48 1.98 4.49; F12 4.97 1.84 2.91; C13 -0.96 1.89 3.05; F14 -2.22 1.44 2.78; F15 -1.00 3.24 3.07; F16 -0.66 1.48 4.30; Rh(s) -0.27 -0.52 0.05; Rh(s) -0.26 2.16 0.09; Rh(s) 2.50 2.11 0.26; Rh(s) 2.43 -3.17 0.13; Rh(s) 2.40 -0.50 -0.20; Rh(s) 5.12 -0.53 0.06"}}, "notes": ["Whatever has over nine atoms other than H is in a wider cell than the rest. Each energy is taken against its own cell's clean slab.", "Past the top further bonds part, to give hfac* + H* + Si*, so the path doesn't end at the equation's products, and any backward rate follows only from detailed balance."], "run_times": ["a search for a fragment's poses with the learned potential PET-MAD (141 atoms): 1,895 s on 16 vCPUs (Intel Xeon).", "a search for a step's saddles with the learned potential PET-MAD (141 atoms): 1,954 s on 16 vCPUs (Intel Xeon).", "rev-vdW-DF2 search for a saddle and its ends in our DFT code, with the learned potential PET-MAD choosing the steps (141 atoms): 3,437 s on 16 vCPUs (Intel Xeon).", "rev-vdW-DF2 relaxation of a slab in our DFT code (125 atoms): 209 s on 16 vCPUs (Intel Xeon).", "a run of our DFT code that needed more memory, 2 runs (125 to 141 atoms): 559 to 912 s each on 16 vCPUs (Intel Xeon).", "rev-vdW-DF2 single point on a slab in our DFT code, with a search for lower electronic states, 2 runs (125 to 141 atoms): 494 to 1,073 s each on 32 vCPUs (AMD EPYC, Intel Xeon).", "r²SCAN+rVV10 single point on a slab in our DFT code, with a search for lower electronic states, 2 runs (125 to 141 atoms): 528 to 561 s each on 16 vCPUs (Intel Xeon).", "optB88-vdW single point on a slab in our DFT code, with a search for lower electronic states, 2 runs (125 to 141 atoms): 151 to 307 s each on 16 vCPUs (AMD EPYC).", "RPBE single point on a slab in our DFT code, with a search for lower electronic states, 2 runs (125 to 141 atoms): 200 to 285 s each on 16 vCPUs (Intel Xeon).", "rev-vdW-DF2 single point on a slab in our DFT code, with a search for lower electronic states (125 atoms): 210 s on 16 vCPUs (Intel Xeon).", "searches for saddles and their ends with a learned potential, and not DFT (141 atoms): 44 s on one shared H100.", "rev-vdW-DF2 force constants of an adsorbate by finite differences in our DFT code, 3 runs (141 atoms): 1,420 to 3,791 s each on 16 vCPUs (AMD EPYC, Intel Xeon)."]}